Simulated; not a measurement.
{"formula": "YPdSn3", "space_group": "I4mm", "property": "optical response and colour of a metal", "method": {"name": "r²SCAN", "program": "dft", "known_error": "In our tests on 21 metals, its reflectance near 633 nm missed the measured one by 4 percentage points in the median, but by 19 to 28 in copper, TiN and AuAl₂, and in an earlier test by 38 in VN."}, "notes": ["The spectrum is that of independent particles, without local fields or spin–orbit coupling. The free electrons' damping isn't calculated, but taken as 0.1 eV. The transitions between bands are smeared by 0.1 eV, and their lifetimes, which would smooth peaks and dips, are left out.", "A reflectance is a flat surface's at normal incidence, and the colour is that of its mirror reflection in daylight. They and ε are means over polarisations. The film is free-standing and has that mean ε, and the sunlight is AM1.5G. The sphere is far smaller than the wavelength, and a value for a range is a mean over photon energy.", "The lowest plasmon is taken as the first energy at which ε₁ rises through zero with an ε₂ under 2, or under 5 if that zero is sharp. The strongest peak of energy loss can lie far higher. Over 8 eV ε₁ often grazes zero, so the plasmon can be many eV wide, and another zero could have counted. Its energy hasn't been tested against measurement.", "The remaining notes are on the crystal's structure and ground state.", "r²SCAN puts grey tin, the reference for Sn, about 0.1 eV per atom too far below white tin, the metal (against the real difference in Mehl et al., arXiv:2010.07168). So a metal's formation energy can be about 0.1 eV too high for each Sn atom, as our fit to measured intermetallics also finds, with a wide scatter. That changes its energy above the hull only where elemental Sn is a competing phase."], "caution": "The crystal's structure or ground state is in some doubt; see the notes after the results.", "values": {"unscreened_plasma_energy_of_free_electrons_eV": 4.04, "least_unscreened_plasma_energy_over_polarisations_eV": 2.5, "polarisation_of_plasmon_and_onset": "across c", "lowest_plasmon_eV": 12.92, "interband_onset_eV": null, "reflectance_percent": {"450 nm": 62, "550 nm": 65, "633 nm": 63, "650 nm": 62}, "permittivity_at_633_nm": {"ε1": -2.3, "ε2": 32}, "interband_ε2": {"0.5 eV": 58, "0.75 eV": 45, "1 eV": 40, "1.25 eV": 38, "1.5 eV": 36, "2 eV": 32, "3 eV": 17, "5 eV": 6.6}, "plasmonic_quality_−ε1/ε2_at_633_nm": 0.07, "colour_CIELAB": {"L*": 84, "a*": -1, "b*": 2, "C*": 2}, "sunlight_absorbed_by_an_opaque_piece_percent": 37, "daylight_through_a_10_nm_film_percent": 15, "width_of_hyperbolic_range_eV": 0.0, "absorption_of_a_small_sphere_in_water_um2_per_um3": {"400 to 700 nm": 11, "700 to 1350 nm": 3.5}, "mean_interband_ε2_from_800_to_2500_nm": 43}, "structure": {"cell": {"a": 4.829, "c": 10.808}, "sites": [["Y", "2a", 0, 0, 0], ["Pd", "2a", 0, 0, 0.3148], ["Sn", "2a", 0, 0, 0.5511], ["Sn", "4b", 0, 0.5, 0.2205]], "relaxed_in": "r²SCAN", "starting_structure": "a guess, made by putting other elements into a known structure and scaling its cell"}, "ground_state": {"method": "r²SCAN", "program": "dft", "energy_above_hull_meV_per_atom": 199, "magnetic_order": "none"}, "notes_on_the_results": {"notes": ["The free electrons' plasma energy is 4.04 eV (4.6 across c and 2.5 along c). The plasmon is given for light polarised across c, where the crystal conducts best. With the transitions between bands, the lowest plasmon lies at 12.92 eV, where that polarisation's ε₁ rises through zero and ε₂, with the free electrons' part, is 0.55.", "Up to 8 eV, the mean ε₂ of the transitions between bands has a local peak of 60 at 0.6 eV. For light polarised across c, the ε₂ of the transitions between bands is already over 1 at 0.3 eV, the lowest energy that is looked at, so no onset is given. A clear window, in which it stays under 1 just above the plasmon, is looked for only where the plasmon lies under 5 eV.", "At 633 nm, by axis, ε is −7.8 + 33i across c and 8.8 + 31i along c. Depending on the polarisation, it reflects 66% across c and 57% along c, a contrast of 9 points.", "The absorption of a small sphere of it in water has no strong, clear peak between 0.5 and 5 eV, but rises to 79 μm² per μm³ by 5 eV. The sphere's plasmon needs ε₁ near −3.5 and a small ε₂.", "From 0.3 eV, the lowest energy that is looked at, to 2.32 eV, ε₁ is negative for one polarisation and positive for another. But to count as hyperbolic it has to be larger in size than ε₂ in both, and no such range is 0.05 eV wide. Within that stretch it comes nearest at 0.39 eV, where ε is −52 + 86i across c and 24 + 44i along c.", "The remaining notes are on the crystal's structure and ground state.", "The crystal's relaxation moved far from the starting structure."]}, "run_times": {"this_property": ["r²SCAN single point with independent-particle optics (5 atoms, 512 k-points, 83 bands, k·p interpolation between the k-points): 78 s on 4 vCPUs (AMD EPYC)."]}}